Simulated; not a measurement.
{"formula": "C8H6AgN3O2", "space_group": "P2_1/c", "property": "relaxed structure and formation energy", "method": {"name": "r²SCAN+rVV10", "program": "dft", "known_error": "On molecular and organic crystals with hydrogen in our tests, none with a Hubbard U, it put 14 formation energies 0.1 eV per atom below their measured enthalpies, and made volumes 5% too small, on average. Its competing phases and elements may have used any of our builds. Put on one zero, their energies agreed within 0.13 meV per atom in nine of ten, but about one magnetic run in fifty ended in another state."}, "notes": ["The hull is built from a list of measured and predicted phases of these elements, in the same method. Most of those were relaxed by a learned potential and then loosely by DFT, which in a few left the potential's cell as it was.", "In our tests the cohesive energies of 22 transition metals missed by 0.4 eV per atom on average, and a compound carries its elements' errors in proportion.", "The formation energy leaves out zero-point energy, which matters with so much hydrogen.", "An organic compound can lie far above the hull and still keep, since its bonds change only over high barriers.", "The groups are judged by their atoms' distances, and leave out bonds to metals.", "A label such as C1 counts that element's sites, in the structure's order.", "The formation energy is relative to fcc Ag, graphite, O₂ molecules, N₂ molecules and H₂ molecules.", "Our list of phases has no other structure of this formula, so none was compared.", "r²SCAN+rVV10 puts Cu's and Ag's filled d levels too high, so such a compound's gap is typically 0.6 to 1.1 eV too narrow, and can close."], "structure": {"cell": {"a": 13.691, "b": 4.366, "c": 16.233, "beta": 124}, "sites": [["Ag", "4e", 0.1277, 0.1883, 0.3435], ["C", "4e", 0.1202, 0.6325, 0.1212], ["C", "4e", 0.1584, 0.6595, 0.7103], ["C", "4e", 0.2764, 0.6544, 0.0842], ["C", "4e", 0.2821, 0.674, 0.514], ["C", "4e", 0.3675, 0.0372, 0.6531], ["C", "4e", 0.3816, 0.683, 0.5103], ["C", "4e", 0.4663, 0.0381, 0.6501], ["C", "4e", 0.4738, 0.6371, 0.0808], ["O", "4e", 0.0966, 0.6936, 0.7464], ["O", "4e", 0.2414, 0.0207, 0.2408], ["N", "4e", 0.1129, 0.5721, 0.492], ["N", "4e", 0.1692, 0.7249, 0.0661], ["N", "4e", 0.1794, 0.5113, 0.4597], ["H", "4e", 0.0247, 0.6393, 0.0713], ["H", "4e", 0.1491, 0.101, 0.648], ["H", "4e", 0.3605, 0.1751, 0.7051], ["H", "4e", 0.3851, 0.5528, 0.4551], ["H", "4e", 0.445, 0.1244, 0.4157], ["H", "4e", 0.4584, 0.6764, 0.7974]], "relaxed_in": "r²SCAN+rVV10", "before_relaxation": {"source": "a measured one from the Crystallography Open Database", "space_group": "P2_1/c", "cell": {"a": 13.977, "b": 4.405, "c": 16.42, "beta": 122.57}, "sites": [["Ag", "4e", 0.1255, 0.2029, 0.3403], ["C", "4e", 0.1207, 0.6452, 0.1225], ["C", "4e", 0.1554, 0.6512, 0.7103], ["C", "4e", 0.2762, 0.6714, 0.0859], ["C", "4e", 0.2814, 0.6657, 0.5157], ["C", "4e", 0.3646, 0.0139, 0.6534], ["C", "4e", 0.3781, 0.6789, 0.5111], ["C", "4e", 0.459, 0.0179, 0.6487], ["C", "4e", 0.4658, 0.6499, 0.0785], ["O", "4e", 0.0936, 0.6906, 0.7446], ["O", "4e", 0.2345, 0.0248, 0.2406], ["N", "4e", 0.1166, 0.5638, 0.4952], ["N", "4e", 0.1721, 0.7411, 0.0694], ["N", "4e", 0.1818, 0.5069, 0.4621], ["H", "4e", 0.0387, 0.6489, 0.0794], ["H", "4e", 0.1432, 0.0622, 0.6444], ["H", "4e", 0.3595, 0.1273, 0.6987], ["H", "4e", 0.3822, 0.5747, 0.4638], ["H", "4e", 0.4677, 0.1425, 0.4214], ["H", "4e", 0.479, 0.6346, 0.8069]]}}, "values": {"formation_energy_eV_per_atom": -0.115, "energy_above_hull_meV_per_atom": 289, "cohesive_energy_eV_per_atom": 5.06, "band_gap_eV": 2.51, "gap_is_direct": true, "least_direct_gap_eV": 2.51, "density_g_per_cm3": 2.35, "volume_Å3_per_atom": 10.05, "magnetic_order": "none", "covalent_groups_of_non_metals_per_formula_unit": {"C8H6N3O2": 1}, "dimensions_of_bonding": 2, "is_polar": false, "nearest_neighbours_Å": {"C–H": 1.08, "C–O": 1.24, "N–N": 1.31, "C–N": 1.36, "Ag–N": 2.13}, "neighbours": {"Ag": "1 N at 2.13 Å and 3 O (1 at 2.17, 1 at 2.61 and 1 at 2.94 Å) [AgNO₃, with angles of 49 to 170°; 1 more O at 3.03 Å]", "C1": "2 H at 1.09 Å (110° apart), 1 N at 1.44 Å and 1 C at 1.53 Å (N–C–C 113°)", "C2": "2 O at 1.24 and 1.28 Å (126° apart) and 1 C at 1.53 Å", "C3 and C4": "1 N at 1.36 to 1.37 Å and 2 C at 1.40 Å", "C5, C6, C7 and C8": "1 H at 1.08 Å and 2 C at 1.38 to 1.41 Å (C–C–C 115 to 122°)", "O1": "1 C at 1.28 Å and 2 Ag at 2.17 and 2.61 Å", "O2": "1 C at 1.24 Å and 1 Ag at 2.94 Å (C–O–Ag 74°)", "N1": "2 N at 1.31 and 1.34 Å (108° apart)", "N2": "1 N at 1.34 Å and 2 C at 1.36 and 1.44 Å", "N3": "1 N at 1.31 Å, 1 C at 1.37 Å (N–N–C 109°) and 1 Ag at 2.13 Å", "H1, H2, H3, H4, H5 and H6": "1 C at 1.08 to 1.09 Å"}, "shortest_distances_of_other_pairs_Å": {"Ag–C": 2.86, "Ag–Ag": 3.79}, "lowest_mixture_of_other_formulas": [{"formula": "NH4CH2O2N", "space_group": "Ibam", "share_of_atoms": 0.55, "formation_energy_eV_per_atom": -0.731, "structure_is_from": "the Materials Project"}, {"formula": "C", "share_of_atoms": 0.35}, {"formula": "N2", "space_group": "P4_2/mnm", "share_of_atoms": 0.05, "formation_energy_eV_per_atom": -0.047, "structure_is_from": "the Materials Project"}, {"formula": "Ag", "share_of_atoms": 0.05}], "energy_above_that_mixture_meV_per_atom": 289}, "measured": ["Measured at 294 K: a = 13.977 Å, b = 4.405 Å, c = 16.420 Å and β = 122.57° (Hu et al., CrystEngComm, 2008; COD 7201961). The relaxed volume is 5.6% smaller. In the measured cell, the relaxed fractional coordinates put every atom but H within 0.13 Å of its measured place, and every H within 0.31 Å. A measured place of H is often rough, above all where it was found with X-rays, which hardly see H and put it too near the atom that it is bonded to."], "notes_on_the_results": {"notes": ["DFT reaches this structure both by itself and after a learned potential has taken the relaxation's first steps. No distortion of lower symmetry was looked for, except any that an order of spins or orbitals brings, so the crystal may be unstable against one.", "Its volume ends 6% smaller than in the measured structure from which it began. The calculation leaves out thermal and zero-point expansion.", "Through its 3 O and 1 N, Ag shares corners with 2 Ag (Ag–O–Ag 104°). That count leaves out C.", "The strongest bonds, judged by their lengths, form layers, and the shortest contact between those is H–H at 2.27 Å. Between atoms other than H it is C–C at 3.31 Å.", "No moments survive from a start with parallel spins.", "The band gap is direct, at Γ."]}, "run_times": {"relaxation_and_ground_state": ["The learned potential PET-MAD, first guess at the structure, which DFT may not use (80 atoms): 33 s on 4 vCPUs (AMD EPYC).", "r²SCAN+rVV10 single point, 2 runs (80 atoms, 15 k-points, spin-polarised): 17 to 21 s each on 16 vCPUs (AMD EPYC).", "r²SCAN+rVV10 relaxation, 3 runs (80 atoms): from 22 s (56 k-points, 2 steps) to 56 s (15 k-points, 16 steps) on 16 vCPUs (AMD EPYC), summing to 2.0 min.", "r²SCAN+rVV10 single point with band energies, 2 runs (80 atoms, 18 k-points): 16 s (bands at 5 k-points) and 32 s (bands at 39 k-points) on 16 vCPUs (AMD EPYC).", "Together these used 57 vCPU-minutes."]}}